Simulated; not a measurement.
{"formula": "YZn3N3", "space_group": "P6_3/mmc", "property": "spin–orbit splittings at the band edges", "method": {"name": "r²SCAN with spin–orbit coupling", "program": "dft", "known_error": "In our tests on 11 semiconductors with no atom heavier than tellurium, r²SCAN's split-off energies were typically 5% under the measured ones (in Carrier and Wei, arXiv:cond-mat/0403409), while its gaps are usually too narrow, and its spin splittings have had only one test against measurement (Sakano et al., arXiv:1205.3005)."}, "notes": ["The bands, and so the gap, were made self-consistent with spin–orbit coupling, with no atom moved.", "The crystal has an inversion, which with time reversal keeps every level twofold, so no band's spins are split."], "structure": {"cell": {"a": 3.4, "c": 17.219}, "sites": [["Y", "2a", 0, 0, 0], ["Zn", "2c", "1/3", "2/3", 0.25], ["Zn", "4f", "1/3", "2/3", 0.6329], ["N", "2d", "1/3", "2/3", 0.75], ["N", "4f", "1/3", "2/3", 0.0803]], "relaxed_in": "r²SCAN", "starting_structure": "a guess, made by putting other elements into a structure that a learned potential had relaxed, and scaling its cell"}, "values": {"r²SCAN_gap_without_the_coupling_eV": 0.94, "r²SCAN_gap_with_the_coupling_eV": 0.92, "valence_top_at": "Γ", "conduction_bottom_at": "Γ", "valence_spin_splitting_meV": 0, "valence_spin_splitting_coefficient_α_eV_Å": 0, "conduction_spin_splitting_meV": 0, "conduction_spin_splitting_coefficient_α_eV_Å": 0}, "ground_state": {"method": "r²SCAN", "program": "dft", "energy_above_hull_meV_per_atom": 0, "magnetic_order": "none"}, "notes_on_the_results": {"notes": ["Without the coupling, neither edge is a threefold level that lies clear of the other bands, so no split-off energy is given.", "The remaining notes are on the crystal's structure and ground state.", "At its size, the gap in r²SCAN is typically 20 to 40% too narrow, by our tests, and can be under half the real one."]}, "run_times": {"this_property": ["r²SCAN+SOC single point with band energies (14 atoms, 128 k-points, with a search for the band edges): 49 s on 16 vCPUs (AMD EPYC)."]}}